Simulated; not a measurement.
{"fragment": "N(CH3)2", "formula": "C2H6N", "covered_by": "C*, 12 in the cell, or 8.6 a nm²", "face": "Al₃Ti(110)", "about": "Part of a network of reactions for the thermal atomic layer deposition of Al3Ti on itself. The slab was cut from the crystal at rev-vdW-DF2's lattice (a = 3.833, c = 8.610 Å), and is 8.1 Å thick, with its lowest 57% of atoms held and Al outermost. In rev-vdW-DF2 it had the lowest surface energy of 23 endings of 9 low-index faces that aren't polar, each in its smallest cell, at chemical potentials midway between those of the film's equilibria with its two neighbouring solids. In rev-vdW-DF2's tests of this slab with Cl, CO and an adatom, a finer k-mesh than the energies' moved an energy of adsorption by up to 0.03 eV (1.9%), a wider cell (where the site was the same) by 0.007 eV (0.5%), and more held layers by 0.07 eV (4.5%), where the percentages are of those energies' mean size.", "method": "Plane-wave PAW DFT in our DFT code. rev-vdW-DF2 made the structures and vibrations, from starts that learned potentials proposed, and r²SCAN+rVV10, optB88-vdW and RPBE are single points on those structures. optB88-vdW is close kin to rev-vdW-DF2, so their agreement shows little. RPBE has no dispersion, so it binds large fragments too weakly, to the slab and to each other. A star marks what is adsorbed. Energies are electronic, with no zero-point energy unless they say so. PET-MAD ran with D3 dispersion. The slab is Al66Ti18, with its lowest 48 atoms held, in a cell of 1.40 nm² by 25 Å, with a dipole correction. Its k-mesh is 2×2 shifted for structures and 3×3 shifted for energies, which are extrapolated from a Gaussian smearing of 0.2 eV. Each energy had a search for lower electronic states. rev-vdW-DF2's also tested for a magnet, and the other methods have spin only where it found one. In a bond or a structure the slab's atoms are marked (s) and the layer's (l), and z is from the slab's highest atom under the layer alone. Atoms count as bonded within 1.22 times the sum of their covalent radii plus 0.1 Å, and hollows of different stacking aren't told apart. Wavenumbers are with the slab held still, so by the reduced mass the stretch of a bond to one of its atoms is too low, by up to about half where that atom is much the lighter. The layer is held still too, so the stretch of a heavy atom's bond to one of its light atoms can be several times too low. The layer's copies are spectators, and whatever the equation names is added to them. Every structure has that same count, which stay whole on the slab but are arranged anew, and its energy is taken against the layer alone, as its own search arranged it, which needn't be the lowest way. What is added can squeeze the spectators into the rest of a small cell, which can cost more than on a wide face at this coverage. Only a metal atom that is added, bare or in a complex, may bond to spectators, and not if one of its ligands is their like. Any other bond to one counts as another species, and so as another step. Whether such a layer would form, or last at a process's temperature, isn't tested here.", "the_layer_alone_in_rev-vdW-DF2": {"copies_by_their_bonds": {"C to 4 Al and 1 Ti": 6, "C to 4 Al and 2 Ti": 3, "C to 3 Al and 1 Ti": 2, "C to 3 Al and 2 Ti": 1}, "copies_under_a_slab_atom": 6, "it_rebuilds_the_face": "It moves atoms of the slab by up to about 1.6 Å."}, "known_errors": ["Against 9 binding energies of H, O and small molecules on Ru, Rh and Ir, derived from measurements, the mean absolute error was 0.33 eV (29% of the mean size) in rev-vdW-DF2, 0.49 (43%) in r²SCAN+rVV10, 0.33 (29%) in optB88-vdW and 0.29 (25%) in RPBE. In rev-vdW-DF2, all of them were too strong. RPBE's error is mostly that of NH₃ and two alkanes, which it binds too weakly or not at all. In rev-vdW-DF2, 7 differences between them of over 0.2 eV (0.61 on average) were 25% off, and 100% had the right sign. So rev-vdW-DF2 missed our pass mark (0.2 eV and 25%, with differences under 50% off and 85% right in sign). Trends between faces are barely tested. No measured case had a halogen, a precursor or a large ligand, or was on Mo or a compound.", "That check is of clean faces. Among spectators only two values were checked, water's binding among O on Ru and CO's barrier to burning among O on Rh (with 0.44 of a layer, against the measured 0.5), and the mean absolute error was 0.18 eV (20% of the mean size) in rev-vdW-DF2, 0.33 (37%) in r²SCAN+rVV10, 0.18 (21%) in optB88-vdW and 0.27 (30%) in RPBE. These are too few for a pass.", "A lower arrangement may exist. A fragment that is no step's reactant has seldom had such a start.", "Of 161 random states and tops on covered faces, a search twice as long from another seed found one lower by over 0.1 eV for 29 (18%), by 1.12 eV at most, and only a higher one for 25. It found one for 1 of the 2 that had none.", "In 14 random cases with no spin in the narrower cells, VASP's r²SCAN+rVV10 gave the saddles' heights over their two ends within 0.008 eV of this program's on average (1.0% of their mean size), and 0.04 eV at worst."], "search": "The learned potential PET-MAD relaxed 124 starts, and then 96 changes to the lowest. Some were set aside, as two spectators came within bonding distance (37 starts); one of the slab's atoms left its site (5 starts); it broke up (2 starts); it bonded to a spectator (1 start). Another learned potential relaxed the lowest again. DFT relaxed 4 of the proposed structures.", "reaction": "2 CH4(g) + NH3(g) → N(CH3)2* + 2.5 H2(g)", "its_energy_eV": {"covered": {"rev-vdW-DF2": -0.41, "r²SCAN+rVV10": -0.34, "optB88-vdW": -0.55, "RPBE": 0.55, "range": "1.10 eV, 238% of their mean size (0.21 eV without RPBE)", "signs": "differ, but only by RPBE's"}, "clean": {"rev-vdW-DF2": 0.75, "r²SCAN+rVV10": 0.95, "optB88-vdW": 0.66, "RPBE": 1.78}}, "rise_from_the_clean_face_eV": {"rev-vdW-DF2": -1.17, "r²SCAN+rVV10": -1.29, "optB88-vdW": -1.21, "RPBE": -1.23, "range": "0.12 eV, 10% of their mean size (0.12 eV without RPBE)", "signs": "agree"}, "in_rev-vdW-DF2": {"bonded": "N to 2 Al", "bonded_on_the_clean_face": "N to 2 Al", "bonds_to_the_slab_Å": {"N5–Al(s)": [2.01, 2.03]}, "own_bonds_Å": {"C1–H2": 1.1, "C1–H3": 1.1, "C1–H4": 1.1, "C1–N5": 1.49, "N5–C6": 1.48, "C6–H7": 1.1, "C6–H8": 1.1, "C6–H9": 1.1}, "bader_charge_e": -0.87, "bader_charges_e": {"C1": 0.28, "H2": 0.01, "H3": 0.0, "H4": 0.01, "N5": -1.47, "C6": 0.29, "H7": 0.0, "H8": 0.0, "H9": 0.01}, "work_function_eV": {"the_layer_alone": 4.15, "with_it": 3.79}, "wavenumbers_cm-1": "88 127 149 228 239 252 256 416 463 884 1020 1083 1097 1147 1207 1390 1415 1423 1439 1442 1457 2899 2902 2956 2964 2975 2985", "to_the_nearest_spectators_Å": ["N5–C(l) 2.80", "H3–C(l) 3.26", "N5–C(l) 3.55"], "structure_Å": "C1 0.00 0.00 1.49; H2 -0.88 0.02 2.15; H3 -0.01 0.92 0.88; H4 0.91 0.00 2.11; N5 -0.03 -1.19 0.60; C6 -0.05 -2.42 1.43; H7 -0.93 -2.44 2.09; H8 0.86 -2.48 2.06; H9 -0.08 -3.31 0.78; Al(s) -1.44 -0.98 -0.81; Al(s) 1.37 -1.01 -0.85; C(l) -0.08 -0.41 -2.09; C(l) 0.43 2.67 -1.84; C(l) -2.53 -2.42 -1.60"}, "notes_on_the_results": {"doubts": ["N(CH3)2*, with the layer, moves an atom of the slab by about 1.46 Å, so it doesn't simply lie on the face as that was cut."]}, "run_times": ["a search for a fragment's layers with the learned potential PET-MAD (108 atoms): 3,898 s on 16 vCPUs (AMD EPYC).", "anneals by molecular dynamics, and relaxations with a learned potential, and not DFT (96 atoms): 71 s on one shared H100.", "relaxations with a learned potential, and not DFT, 2 runs (96 to 105 atoms): 1 to 2 s each on one shared H100.", "rev-vdW-DF2 relaxation of a slab in our DFT code, 9 runs (96 to 105 atoms): 64 to 137 s each on 16 vCPUs (AMD EPYC).", "rev-vdW-DF2 single point on a slab in our DFT code, with a search for lower electronic states, 6 runs (96 to 105 atoms): 21 to 472 s each on 16 vCPUs (AMD EPYC, Intel Xeon).", "a search for a fragment's poses with the learned potential PET-MAD (93 atoms): 842 s on 16 vCPUs (AMD EPYC).", "a search for a fragment's poses among spectators with the learned potential PET-MAD (105 atoms): 1,077 s on 16 vCPUs (AMD EPYC).", "r²SCAN+rVV10 single point on a slab in our DFT code, with a search for lower electronic states, 3 runs (96 to 105 atoms): 137 to 292 s each on 16 vCPUs (AMD EPYC, Intel Xeon).", "optB88-vdW single point on a slab in our DFT code, with a search for lower electronic states, 3 runs (96 to 105 atoms): 45 to 63 s each on 16 vCPUs (AMD EPYC, Intel Xeon).", "RPBE single point on a slab in our DFT code, with a search for lower electronic states, 3 runs (96 to 105 atoms): 29 to 94 s each on 16 vCPUs (AMD EPYC, Intel Xeon).", "rev-vdW-DF2 force constants of an adsorbate by finite differences in our DFT code, 2 runs (105 atoms): 689 to 931 s each on 16 vCPUs (Intel Xeon)."]}